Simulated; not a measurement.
{"formula": "NbIrZn", "space_group": "P-62m", "property": "Bader charges", "method": {"name": "r²SCAN, with Bader's analysis of the density", "program": "our DFT code", "known_error": "In our tests on over 100 crystals, our DFT code's and VASP's mean charges of an element differed by 0.01 e in the median, and by about 0.3 e at most, in perchlorates, where our DFT code's match a calculation with all the electrons."}, "notes": ["Sites are numbered by element in the order of the structure's list, and are given only where an element's atoms differ by 0.05 e or more.", "A Bader charge is not an oxidation state: in a salt it's usually smaller, and in an alloy it also counts how the atoms share the space.", "Our own script averages the atoms' charges, and gives any maximum of the density on a bond between two like atoms of a non-metal or metalloid to those atoms.", "Electrons between the atoms, as in an electride, count as an atom's unless the density has a maximum there.", "The values leave out spin–orbit coupling."], "structure": {"cell": {"a": 7.402, "c": 2.889}, "sites": [["Nb", "3f", 0.3674, 0, 0], ["Ir", "1a", 0, 0, 0], ["Ir", "2d", "1/3", "2/3", 0.5], ["Zn", "3g", 0.7054, 0, 0.5]], "relaxed_in": "r²SCAN", "starting_structure": "a calculated one from the Alexandria database"}, "values": {"mean_charges_e": {"Nb": 1.24, "Ir": -1.36, "Zn": 0.12}, "charges_of_unlike_sites_e": {"Ir1": -1.22, "Ir2": -1.43}, "mean_basin_volumes_Å3": {"Nb": 13.4, "Ir": 20.0, "Zn": 12.3}}, "ground_state": {"method": "r²SCAN", "program": "our DFT code", "energy_above_hull_meV_per_atom": 0, "magnetic_order": "none"}, "run_times": {"this_property": ["Our DFT code, r²SCAN single point with Bader charges (9 atoms, 833 k-points): 40 s on 4 vCPUs (AMD EPYC)."]}}